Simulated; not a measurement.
{"formula": "Ge2VF8", "space_group": "P-1", "property": "magnetic ordering temperature, exchange couplings and magnons", "method": {"name": "r²SCAN+U+rVV10 (U = 1 eV on V) fit to collinear orders' energies, with a classical Monte Carlo", "program": "The DFT code and UppASD 6.0.2", "known_error": "On oxides and fluorides with a U it was mostly too low, and came within a quarter of the measured ordering temperature for 7 of 9 in our first test but only 1 of 11 in a second, where it gave 0.1 to 2 times the measured one, and it was far too high for a ferromagnetic iodide."}, "notes": ["These values belong to the calculated collinear order, which may well not be the real one, and another order would have others.", "The couplings are from the energies of collinear orders, with the relaxed crystal held. 17 runs were made, in cells of up to 44 atoms. The k-meshes have 16 to 30 points.", "The magnons are from linear spin-wave theory without anisotropy.", "The Curie–Weiss temperature is much rougher than an ordering temperature, and can have the wrong sign where couplings compete.", "A coupling's neighbours are the number of such pairs that an atom of its first site has, on average.", "With the same couplings, quantum spins S would have mean-field and Curie–Weiss temperatures (S + 1)/S times as large as these classical ones.", "With a U the couplings and magnons may still be too strong. Classical spins order too low, which can hide that in the temperature.", "The remaining notes are on the crystal's structure and ground state.", "In our tests on five chlorides and bromides, the gap in r²SCAN with a U was up to 1.5 eV too narrow. We have tested no fluoride, whose gap may be several eV too narrow.", "r²SCAN+U+rVV10 can choose the wrong magnetic order, or give one to a crystal that really has none.", "A U can give moments to a compound with one d electron that really has none, as it does the metal SrVO₃, and VO₂, whose ions really pair."], "caution": "The crystal's structure or ground state is in some doubt; see the notes after the results.", "structure": {"cell": {"a": 4.808, "b": 5.284, "c": 7.198, "alpha": 109.69, "beta": 104.24, "gamma": 97.15}, "sites": [["Ge", "2i", 0.228, 0.6832, 0.3668], ["V", "1a", 0, 0, 0], ["F", "2i", 0.1865, 0.9331, 0.8144], ["F", "2i", 0.2243, 0.7986, 0.1329], ["F", "2i", 0.2871, 0.335, 0.1695], ["F", "2i", 0.3755, 0.2146, 0.5376]], "relaxed_in": "r²SCAN+U+rVV10 (U = 1 eV on V)", "starting_structure": "a calculated one from the Alexandria database"}, "values": {"neel_temperature_K": 0.68, "mean_field_temperature_K": 1.5, "curie_weiss_temperature_K": -1.1, "model_keeps_the_order": true, "magnon_bandwidth_meV": 0.88, "fastest_magnon_speed_km_per_s": 0.53, "slowest_magnon_speed_km_per_s": 0.11, "mean_spins_with_what_they_induce_μB": {"V": 1.0}, "chief_couplings": [{"pair": "V–V", "distance_Å": 4.81, "neighbours": 2, "spins": "parallel", "J_meV": 0.02}, {"pair": "V–V", "distance_Å": 5.28, "neighbours": 2, "spins": "opposed", "J_meV": -0.16}, {"pair": "V–V", "distance_Å": 6.69, "neighbours": 2, "spins": "opposed", "J_meV": 0.0}, {"pair": "V–V", "distance_Å": 7.2, "neighbours": 2, "spins": "parallel", "J_meV": 0.0}, {"pair": "V–V", "distance_Å": 7.34, "neighbours": 2, "spins": "opposed", "J_meV": 0.0}, {"pair": "V–V", "distance_Å": 7.36, "neighbours": 2, "spins": "opposed", "J_meV": -0.01}, {"pair": "V–V", "distance_Å": 7.61, "neighbours": 2, "spins": "parallel", "J_meV": 0.0}]}, "ground_state": {"method": "r²SCAN+U+rVV10", "program": "dft", "energy_above_hull_meV_per_atom": 121, "magnetic_order": "antiferromagnetic", "kind_of_order_is_decided_in_this_method": false}, "notes_on_the_results": {"notes": ["They are fitted to E = −Σ J e·e over pairs of unit vectors, so a positive J favours parallel spins. There are 7 couplings, out to 7.6 Å, which take in those of longer bonds. The fit has no separate term for one bond within that reach, at 7.57 Å, so its coupling is either missing or taken in by others. The fit misses the energies by 0.00 meV per spin, where those energies span 0.38 meV per spin.", "All of one atom's couplings add up to: V +0.38 meV. In such a sum each counts as positive where it favours this order. In the model, parallel spins lie 0.33 meV per spin above this order, with the structure held.", "In the model this order is stable against every small turn, so no spiral, canting or other order lies lower.", "The remaining notes are on the crystal's structure and ground state.", "The crystal's relaxation began in space group C2/m with 11 atoms in the primitive cell, and didn't keep that symmetry.", "The magnetic order is undecided, since the lowest states are too close to rank with confidence."]}, "run_times": {"this_property": ["r²SCAN+U+rVV10 single point, 17 runs (spin-polarised): from 10 s (22 atoms, 30 k-points) to 29 s (44 atoms, 16 k-points) on 16 vCPUs (AMD EPYC), summing to 5.1 min.", "UppASD, classical Heisenberg Monte Carlo temperature scan with the model's ground state and spin waves (2 spins and 14 couplings per cell, supercells of some thousands of spins): 19 s on 16 vCPUs (AMD EPYC).", "Together these used 87 vCPU-minutes."]}}